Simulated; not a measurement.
{"formula": "CaEu2Cu2O6", "space_group": "C2/c", "property": "magnetic ground state among collinear orders", "method": {"name": "r²SCAN", "program": "dft", "known_error": "On compounds whose moments are Eu's in our tests, it told rightly whether a magnet has a net moment or is an antiferromagnet in 40 of 65, gave a net moment to 25 of the 51 antiferromagnets, and gave moments to all 6 that have no magnetic order. Its competing phases and elements may have used any of our builds. Put on one zero, their energies agreed within 0.13 meV per atom in nine of ten, but about one magnetic run in fifty ended in another state."}, "notes": ["The moments are spins alone, and a site's is that within a sphere whose radius is about 0.4 of its atom's shortest bond.", "A label such as O1 counts that element's sites, in the structure's order.", "The polarisation is averaged over about 0.1 eV.", "r²SCAN can make the volume of a compound of divalent Eu 5% too small. It also binds trivalent Eu too weakly, by about 0.6 eV for each Eu atom beyond its usual error, in our test against measurement. r²SCAN binds monovalent Cu in oxides too weakly against divalent Cu and the metal, by about 0.1 eV for each Cu atom in our test against measurement. So it makes Cu₂O unstable against CuO and Cu, though the real one is stable.", "r²SCAN can give a metal moments that are too large, or that the real one lacks, and can choose the wrong order."], "caution": "Some of these results are doubtful; see the notes after them.", "values": {"magnetic_order": "ferromagnetic", "kind_of_order_is_decided_in_this_method": false, "net_moment_μB_per_formula_unit": 14.0, "magnetisation_T": 1.18, "site_moments_μB": {"Eu": 6.11, "Cu": 0.51, "O1": 0.12}, "spin_polarisation_at_fermi_level_percent": 100, "whole_band_gap_of_the_insulating_spin_eV": 1.92, "list_of_orders": [{"order": "parallel spins", "energy_meV_per_magnetic_atom": 0}, {"order": "spins opposed in none of the Cu–Cu pairs at 2.77 Å, half at 3.27 Å and none at 5.47 Å", "energy_meV_per_magnetic_atom": 2.2}, {"order": "spins opposed in none of the Cu–Cu pairs at 2.77 Å, all at 3.27 Å and none at 5.47 Å", "energy_meV_per_magnetic_atom": 2.8}, {"order": "spins opposed in none of the Cu–Cu pairs at 2.77 Å, all at 3.27 Å and all at 5.47 Å", "energy_meV_per_magnetic_atom": 10.8}, {"order": "spins opposed in all of the Cu–Cu pairs at 2.77 Å, none at 3.27 Å and all at 5.47 Å", "energy_meV_per_magnetic_atom": 20}, {"order": "Cu opposed to Eu", "energy_meV_per_magnetic_atom": 54}]}, "structure": {"cell": {"a": 15.28, "b": 6.148, "c": 6.131, "beta": 106.25}, "sites": [["Ca", "4e", 0, 0.045, 0.25], ["Eu", "8f", 0.1957, 0.1878, 0.7196], ["Cu", "8f", 0.0825, 0.4078, 0.9987], ["O", "8f", 0.0408, 0.3057, 0.5341], ["O", "8f", 0.1229, 0.1141, 0.0305], ["O", "8f", 0.2026, 0.489, 0.4823]], "relaxed_in": "r²SCAN", "starting_structure": "a measured one from the Crystallography Open Database"}, "ground_state": {"method": "r²SCAN", "program": "dft", "energy_above_hull_meV_per_atom": 42}, "notes_on_the_results": {"notes": ["By their coarse meshes of k-points, the list's energies can be several meV off.", "Its Eu has a moment of about 6 μB, which marks it as trivalent, or nearly so. The real trivalent ion has no moment in its ground state, since its orbital moment, which is left out here, cancels its spin. r²SCAN also puts its one empty majority-spin 4f level at or just above the Fermi level, which closes any real gap or makes it far too narrow.", "The magnetic order is undecided, since the lowest states are too close to rank with confidence. One of them has opposed spins and no net moment, and the values are for another.", "This is the lowest state found from 54 collinear starts. The list's distances and energies, per Eu or Cu atom, are from rougher runs with fewer k-points, on the structure relaxed from parallel spins. With the full k-points, and relaxed only where that promised a gain, the best other state lies 2.2 meV per Eu or Cu atom higher. The list leaves out further states, from +11.8 up.", "It is a half-metal, with its gap in the minority spin. r²SCAN puts europium's filled 4f states too high, which often closes a gap, and then makes its magnetic order and spin polarisation unreliable. In that functional the crystal's electrons nearly fill whole bands, so the real one may well be a semiconductor."]}}